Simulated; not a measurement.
{"title": "A matched pair for the selective deposition of SiO₂: SiH₂(NEt₂)₂, with BuSH as the inhibitor, on W(110) and on Si₃N₄", "precursor": "SiH₂(NEt₂)₂ [bis(diethylamino)silane]", "inhibitor": "BuSH [butanethiol]", "co-reactant": "H₂O [water]", "series": ["Selective deposition: each precursor, after BuSH [butanethiol], on two surfaces. The first is bare W(110), and the second is amorphous Si₃N₄ with 4.3 NH₂ and 4.3 NH per nm²"], "method": "Plane-wave PAW DFT, on periodic slabs. Learned potentials quenched any glass and proposed the poses and paths, and r²SCAN+rVV10 refined the lowest, so it gives the structures, bond lengths and charges. The other functionals' energies are single points on those structures, with hybrids only where the slab has a gap. A lower pose or path may exist, and only a few sorts of first reaction were searched. On a layer those were up to three sorts at what is left of the surface, and one attack on the inhibitor.", "known_errors": "Such calculations failed our test of whether they predict a measured selectivity. A kinetic rule, which we fixed beforehand, turned their energies into a call of growth on one surface, on the other, or with no selectivity. It was right for 22 of 50 published cases (44%), where always saying “no selectivity” is right for 25. Of the 25 selective cases it got 6 and had 3 backwards, and it called 9 of the other 25 selective. Where all the functionals agreed it was right for 19 of 38. On 24 further cases it got 11, as does that same guess. This tests the slabs, the energies and that rule together, and says nothing of any one energy's accuracy. The simpler comparisons of rates that are given here weren't tested themselves, and neither they nor the methods' agreement should be read as a forecast of whether or where a film grows. Each surface is one small, ideal patch, which is taken to stay as it is. A rate is that of the most reactive site that was found, however scarce, so a face with few such sites can seem as reactive as one with many. Steps, grain boundaries, dirt, later reactions, the precursor's decomposition in the gas and the growth of nuclei are left out, so a ratio of first steps' rates isn't a film's selectivity. This method's transition states missed our check against measurements: r²SCAN+rVV10 put 18 of 19, mostly of small molecules on silicon and metals, lower against the gas than experiments do, and was off by 0.38 eV on average (76% of their mean size, or 3.7 decades in a rate at 250 °C), and rev-vdW-DF2 by 0.30 eV (59%). A second check judged r²SCAN+rVV10's mean errors by pass marks that we fixed beforehand. Its measurements are mostly of small molecules, and its desorptions mostly of weakly bound ones, near 200 K. The 55 free-energy barriers to desorption from metals were 22% off, mostly too high, which passes, but is no better than guessing one value for all (rev-vdW-DF2 was 30% off, mostly too low, and misses). Without Au and Ag r²SCAN+rVV10's error is 32%, which would miss. The 31 on bare oxides and graphite were 18% off, which passes (rev-vdW-DF2 was 29% off, and misses). The 20 prefactors of desorption were 1.5 decades off, mostly too high, which only just passes, but is no better than guessing one value for all. The 16 free-energy barriers to a first reaction on metals were 26% off, mostly too low, which misses (rev-vdW-DF2 was 26% off, mostly too low, and misses). The 14 free-energy barriers to a layer's decomposition on metals were 51% off, mostly too high, which misses, and is no better than guessing one value for all (rev-vdW-DF2 was 50% off, and misses). The worst was four times too high, in a perfect layer that left its fragments no free site, and 3 more layers gave no value. The 10 chances that a precursor reacts at a collision were 4.2 decades off, too high in 8, which misses, and is no better than guessing one value for all (rev-vdW-DF2 was 4.0 decades off, too high in 8, and misses). About half of those references are our estimates from the dose that saturates a face, whereas the calculation is for its best site. The 12 chances that H₂ or CH₄ reacts at a collision with a metal were 1.6 decades off, too high in 12, which passes (rev-vdW-DF2 was 1.0 decades off, too high in 10, and passes). The 43 full layers' densities were 27% off, which misses. On metals the outcome was right for 42 of 43 molecules that react on heating, and 18 of 27 that leave whole, which misses. Another 5 of its slowest cases hadn't ended. No rate was checked for a precursor of Mo, Ru or Hf, on a native oxide, or for any precursor on a layer. The Si₃N₄ slab isn't in its lowest form. The values here count from the slab as it was prepared, unless they say otherwise.", "definitions": "Energies are electronic ones, in eV, with no zero-point term. A binding energy, a top and a reaction energy count from the surface and the molecule apart, and are negative where they lie lower. A reaction's top is its highest saddle, or what stands in for one, and its products may lie higher still. Its barrier is that top above the whole molecule's bound state, as it's given. No barrier was searched between that state and the gas or a path's start, so the desorption barrier is taken as the binding's size. A reaction's values are those of the site where its path was followed, and its product may lie lower at another. A table of the fastest reaction's rates takes each method's own fastest at each temperature. But on a layer each reaction's way in from the gas was followed too, and gives the top where it's the harder step. A layer's loss counts from the intact layer, with any co-reactant apart. It's that of one of the better-held molecules, so a weaker one may go sooner, and the last ones later. A method that has no value for it is given r²SCAN+rVV10's in the fates. Those and the uptakes are a freshly dosed layer's, before any co-reactant. A star marks what is bound to the surface, and ·H a molecule or ligand that has taken up a hydrogen.", "rates": {"about": "Rates are by transition-state theory, from each named method's energies on r²SCAN+rVV10's structures, with a value for each temperature. The spread is the range of the methods' logarithms. rev-vdW-DF2 and optB88-vdW are close kin, so their agreement shows little. Gases are ideal, with their translation, rigid rotation, symmetry number and spin. Calculated vibrations are r²SCAN+rVV10's harmonic ones, of the whole molecule and of the surface's light atoms that it engages. A small imaginary one counts as real, and any under 50 cm⁻¹ is raised to that. Estimated vibrations come from a rule of ours, which turns a gas's rigid motions into soft vibrations and is fitted to calculated ones, so their prefactors are only typical ones. On 919 calculated states, most of them outside that fit, it misses the free energy's thermal part by 12% on average (about 13-fold in a rate at 280 °C), and by far more with bulky ligands, so it's shifted to match a like calculated state where there is one. For a bulky precursor that is bonded or reacting on an insulator's layer, that shift instead comes from fits of ours to how tightly its structure is held, made on about 4,000 calculated states. With each face left out in turn, they miss those states' thermal part by 5% on average (about threefold in a rate at 250 °C). They're less sure in the most crowded states, and at a top that is no saddle. On a conductor's layer the same fits are used, and are less sure, since they were made on insulators. They're corrected there by half of their mean miss on the clean face, for that precursor or else for others. Every site is taken to cover 0.2 nm², to match the calculated one, to ignore its neighbours and to trap each molecule that strikes it while it's empty. Desorption follows from that by detailed balance. “At once” marks a constant over kT/h, about 10¹³ s⁻¹, where this theory fails and no spread is given. A reaction's rate is how fast an unreacted site is converted for good, if that were its only reaction. A product can fall back until its by-product leaves, or until a further step uses it up, which is assumed to take a second. Only the time that a site spends unreacted is counted, so a rate can exceed that step's. A reaction with no barrier, whose product lies below the bound molecule, is taken straight from the gas, with no wait as that molecule, so its rate is an upper limit. A layer's group that leaves as a molecule counts as lost only once it's in the gas. An H atom that splits off an arriving molecule on a metal is assumed not to return. The rate includes the wait for a molecule, so it can't exceed the collisions, and methods that all reach that limit may still differ on the barrier. Tunnelling, other conformers and a weakly bound molecule's free gliding are left out, so the spread isn't the whole error. These are single steps on an ideal face, and not rates of growth.", "celsius": [150, 250, 350], "pressures_Pa": {"precursor": 10, "inhibitor": 100, "co-reactant": 100}}, "surfaces": {"W(110)": {"is": "bare W(110)", "work_function_eV": {"r²SCAN+rVV10": 4.99}}, "Si₃N₄": {"is": "amorphous Si₃N₄ with 4.3 NH₂ and 4.3 NH per nm²", "note": "This is one patch of 1.2 nm² of one glass, whose sites differ from each other and from other patches'. Its top has tetrahedra that share an edge, which may be unusually reactive.", "slab's_band_edges_from_the_vacuum_eV": {"r²SCAN+rVV10": {"highest_filled": -4.53, "lowest_empty": -0.76}, "HSE06-D3(BJ)": {"highest_filled": -5.15, "lowest_empty": -0.75}}}}, "precursor_on_the_clean_surfaces": {"W(110)": {"cell": "1.13 nm², 64 atoms before the gas, 3×3 k-points and 510 eV", "doubts": ["Some of these results are doubtful; see the notes after them."], "whole_molecule": {"held_by": "3 bonds between its Si and the face's W, 2 bonds between its H and the face's W and 1 bond between its N and the face's W", "shortest_distances_Å": {"its Si to the face's W": 2.54, "its H to the face's W": 1.81, "its N to the face's W": 2.34}, "its_most_stretched_bond": "Si–H, by 14%", "bader_charge_of_the_bound_molecule_e": -0.63, "binding_energy_eV": {"r²SCAN+rVV10": -4.07, "rev-vdW-DF2": -3.5, "optB88-vdW": -3.4, "spread": "0.67 eV (16%)"}, "vibrations": "calculated", "desorption": {"log10_prefactor_per_second_at_250_C": 20.8, "log10_rate_constant_per_second": {"r²SCAN+rVV10": [-27.4, -18.1, -11.9], "rev-vdW-DF2": [-20.7, -12.7, -7.4], "optB88-vdW": [-19.5, -11.8, -6.6], "spread": [7.9, 6.3, 5.3]}}}, "fastest_reaction_by_r²SCAN+rVV10_at_250_C": {"equation": "SiH₂(NEt₂)₂ → SiH(NEt₂)₂* + H*", "doubts": ["Some of these results are doubtful; see the notes after them."], "sort": "scission of its Si–H bond", "lengths_at_its_top_Å": {"Si–H, parting": 2.05}, "bader_charge_of_the_gas's_atoms_at_its_end_e": -0.93, "reaction_energy_eV": {"r²SCAN+rVV10": -4.32, "rev-vdW-DF2": -3.73, "optB88-vdW": -3.62, "spread": "0.70 eV (16%)"}, "vibrations": "calculated", "log10_prefactor_per_second_at_250_C": 13.4, "notes_on_the_results": {"doubts": ["By r²SCAN+rVV10 at 250 °C its H could return within a second, so its rate holds only if that H is carried off."]}}, "other_reactions": [{"equation": "SiH₂(NEt₂)₂ → SiH₂(NEt₂)* + NEt₂*", "doubts": ["Some of these results are doubtful; see the notes after them."], "r²SCAN+rVV10": {"reaction_energy_eV": -3.79}, "notes_on_the_results": {"doubts": ["At 250 °C its product mostly falls back.", "On its path the molecule comes near its periodic image, so the values include that contact."]}}], "notes_on_the_results": {"doubts": ["The bound molecule comes within 2.5 Å of its periodic image, so its energy includes that contact."]}}, "Si₃N₄": {"cell": "2.33 nm², 210 atoms before the gas, 1×1 k-points and 510 eV", "whole_molecule": {"held_by": "1 hydrogen bond between its N and the face's H", "shortest_distances_Å": {"its N to the face's H": 2.17}, "bader_charge_of_the_bound_molecule_e": 0.0, "binding_energy_eV": {"r²SCAN+rVV10": -0.91, "rev-vdW-DF2": -0.81, "optB88-vdW": -1.12, "HSE06-D3(BJ)": -1.01, "ωB97M-V": -1.02, "spread": "0.31 eV (34%)"}, "vibrations": "calculated", "desorption": {"log10_prefactor_per_second_at_250_C": 18.9, "log10_rate_constant_per_second": {"r²SCAN+rVV10": [9.3, 11.2, 12.4], "rev-vdW-DF2": [10.6, 12.2, "at once"], "optB88-vdW": [6.8, 9.1, 10.7], "HSE06-D3(BJ)": [8.1, 10.2, 11.6], "ωB97M-V": [8.0, 10.1, 11.5], "spread": [3.8, 3.1, null]}}}, "fastest_reaction_by_r²SCAN+rVV10_at_250_C": {"equation": "N–H* + SiH₂(NEt₂)₂ → N–SiH₂(NEt₂)* + HNEt₂", "sort": "exchange of its NEt₂ with the face's N–H", "lengths_at_its_top_Å": {"N–H, parting": 1.31, "H–N, forming": 1.34, "Si–N, forming": 1.91}, "reaction_energy_with_the_by_product_in_the_gas_eV": {"r²SCAN+rVV10": -0.56, "rev-vdW-DF2": -0.51, "optB88-vdW": -0.61, "HSE06-D3(BJ)": -0.7, "ωB97M-V": -0.61, "spread": "0.19 eV (34%)"}, "desorption_barrier_of_the_by_product_eV": {"r²SCAN+rVV10": 0.33, "rev-vdW-DF2": 0.3, "optB88-vdW": 0.44, "HSE06-D3(BJ)": 0.39, "ωB97M-V": 0.36, "spread": "0.14 eV (42%)"}, "vibrations": "calculated", "log10_prefactor_per_second_at_250_C": 11.5}, "other_reactions": [{"equation": "N–H* + SiH₂(NEt₂)₂ → N–SiH(NEt₂)₂* + H₂", "r²SCAN+rVV10": {"reaction_energy_with_the_by_product_in_the_gas_eV": -0.86, "the_same_with_the_product_settled_to_a_lower_form_which_the_rates_do_not_use_eV": -1.39}}]}}, "inhibitor_on_the_clean_surfaces": {"W(110)": {"cell": "1.13 nm², 64 atoms before the gas, 3×3 k-points and 510 eV", "whole_molecule": {"held_by": "2 bonds between its S and the face's W", "shortest_distances_Å": {"its S to the face's W": 2.42}, "bader_charge_of_the_bound_molecule_e": -0.22, "binding_energy_eV": {"r²SCAN+rVV10": -2.16, "rev-vdW-DF2": -1.87, "optB88-vdW": -1.83, "spread": "0.33 eV (15%)"}, "vibrations": "calculated", "desorption": {"log10_prefactor_per_second_at_250_C": 18.3, "log10_rate_constant_per_second": {"r²SCAN+rVV10": [-6.5, -1.8, 1.4], "rev-vdW-DF2": [-3.0, 1.1, 3.8], "optB88-vdW": [-2.5, 1.5, 4.2], "spread": [4.0, 3.3, 2.8]}}}, "fastest_reaction_by_r²SCAN+rVV10_at_250_C": {"equation": "BuSH → SBu* + H*, by S–H scission", "doubts": ["Some of these results are doubtful; see the notes after them."], "sort": "scission of its S–H bond", "bader_charge_of_the_gas's_atoms_at_its_end_e": -1.09, "vibrations": "calculated", "notes_on_the_results": {"doubts": ["No barrier was found on the path to its product, so its rate is an upper limit."]}}, "other_reactions": [{"equation": "BuSH → C₄H₉* + S* + H*, in which further bonds part too", "doubts": ["Some of these results are doubtful; see the notes after them."], "notes_on_the_results": {"doubts": ["Bonds other than its own changed too, and the energies include that.", "A path with a saddle 0.62 eV lower was passed over, for its poorer product or its other stages.", "Its reaction energy is that of a lower form of the product, to which no way was calculated."]}}]}, "Si₃N₄": {"cell": "1.16 nm², 105 atoms before the gas, 1×1 k-points and 510 eV", "whole_molecule": {"held_by": "1 hydrogen bond between its H and the face's N and 1 hydrogen bond between its S and the face's H", "shortest_distances_Å": {"its H to the face's N": 2.03, "its S to the face's H": 2.5}, "bader_charge_of_the_bound_molecule_e": -0.04, "binding_energy_eV": {"r²SCAN+rVV10": -0.77, "rev-vdW-DF2": -0.71, "optB88-vdW": -0.87, "HSE06-D3(BJ)": -0.88, "ωB97M-V": -0.77, "spread": "0.17 eV (22%)"}, "vibrations": "calculated", "desorption": {"log10_prefactor_per_second_at_250_C": 17.4, "log10_rate_constant_per_second": {"r²SCAN+rVV10": [9.4, 10.9, 11.9], "rev-vdW-DF2": [10.1, 11.5, 12.4], "optB88-vdW": [8.2, 9.9, 11.1], "HSE06-D3(BJ)": [8.0, 9.8, 11.0], "ωB97M-V": [9.4, 10.9, 11.9], "spread": [2.1, 1.7, 1.4]}}}, "fastest_reaction_by_r²SCAN+rVV10_at_250_C": {"equation": "NH₂* + BuSH → SBu* + NH₃", "sort": "condensation of its S–H with the face's N–H group", "lengths_at_its_top_Å": {"S–H, parting": 2.42, "H–N, forming": 1.02, "Si–S, forming": 2.84}, "reaction_energy_with_the_by_product_in_the_gas_eV": {"r²SCAN+rVV10": -0.19, "rev-vdW-DF2": -0.22, "optB88-vdW": -0.29, "HSE06-D3(BJ)": -0.34, "ωB97M-V": -0.2, "spread": "0.15 eV (79%)"}, "the_same_with_the_product_settled_to_a_lower_form_which_the_rates_do_not_use_eV": {"r²SCAN+rVV10": -0.32, "rev-vdW-DF2": -0.33, "optB88-vdW": -0.42, "HSE06-D3(BJ)": -0.46, "ωB97M-V": -0.36, "spread": "0.14 eV (44%)"}, "desorption_barrier_of_the_by_product_eV": {"r²SCAN+rVV10": 0.54, "rev-vdW-DF2": 0.51, "optB88-vdW": 0.57, "HSE06-D3(BJ)": 0.56, "ωB97M-V": 0.55, "spread": "0.06 eV (11%)"}, "vibrations": "calculated", "log10_prefactor_per_second_at_250_C": 11.6}, "other_reactions": [{"equation": "BuSH → SBu* + H*, by S–H scission, opening one of the face's Si–N bonds", "notes_on_the_results": {"doubts": ["At 250 °C its product mostly falls back."]}}]}}, "inhibitor_layers": {"W(110)": {"form": "a layer of C₄H₉S from BuSH, held by S–W bonds (BuSH → C₄H₉S* + ½ H₂)", "molecules_in_the_cell": 9, "molecules_per_nm2": 6.1, "height_Å": 8.1, "bonds_to_the_face": {"S–W": {"for_each_molecule": 2.9, "mean_Å": 2.48}}, "share_of_the_face_hidden_from_above": 0.99, "widest_opening_from_above_Å": 0.4, "widest_opening_with_one_missing_Å": 3.0, "energy_of_adding_the_first_eV": {"r²SCAN+rVV10": -2.84, "rev-vdW-DF2": -2.58, "optB88-vdW": -2.56, "spread": "0.28 eV (10%)"}, "loss_by_heat": {"equation": "C₄H₉S* → C₄H₉* + S*", "doubts": ["Some of these results are doubtful; see the notes after them."], "vibrations": "calculated and estimated", "notes_on_the_results": {"doubts": ["By r²SCAN+rVV10 at 250 °C its product mostly falls back, so its rate of crossing is an upper limit on its decomposing by this path.", "In C₄H₉S* → C₄H₉* + S* nothing was followed to the gas. Its products were reached by no joined path, and may still lie far above their lowest places. So the molecule may decompose nearly as fast as it crosses that top.", "Its reaction energy is that of a lower form of the product, to which no way was calculated.", "The layer is crowded, in that its weakest molecule gains 0.6 eV less than a lone one in r²SCAN+rVV10. Any one molecule's loss can relieve that, so a fast loss may only thin the layer."]}}, "loss_by_H₂O": {"equation": "C₄H₉S* + H₂O → BuSH + OH*", "doubts": ["Some of these results are doubtful; see the notes after them."], "note": "In r²SCAN+rVV10 its top is crossed far faster than this, and the rate is set by the escape of what leaves.", "vibrations": "calculated", "notes_on_the_results": {"doubts": ["This is of H₂O's binding. The face has rearranged under the bound molecule, in that 1 of its W–S bonds parted. The binding includes that, and no barrier to it was searched for.", "The layer is crowded, in that its weakest molecule gains 0.6 eV less than a lone one in r²SCAN+rVV10. Any one molecule's loss can relieve that, so a fast loss may only thin the layer."]}}}, "Si₃N₄": {"height_Å": 4.0, "bonds_to_the_face": {"S–Si": {"for_each_molecule": 1.0, "mean_Å": 2.16}}, "share_of_the_face_hidden_from_above": 0.75, "widest_opening_with_one_missing_Å": 5.9, "face's_protons_left_in_the_cell": {"N–H": 9}, "energy_of_adding_the_first_eV": {"r²SCAN+rVV10": -0.42, "rev-vdW-DF2": -0.42, "optB88-vdW": -0.54, "HSE06-D3(BJ)": -0.61, "ωB97M-V": -0.45, "spread": "0.19 eV (45%)"}, "notes_on_the_results": {"doubts": ["By r²SCAN+rVV10 this form wouldn't be taken up in 100 s at 100 Pa and then stay for a second, between 100 and 300 °C, so the layer may not form."]}}}, "precursor_on_a_full_layer": {"W(110)": {"note": "These take the layer as given, though r²SCAN+rVV10 doesn't show it to stay at 150 or 250 or 350 °C.", "cell": "1.48 nm², with 210 atoms in the slab and its layer, 2×2 k-points and a cutoff of 510 eV", "whole_molecule": {"held_by": "no bond or hydrogen bond, going by distances", "shortest_distances_Å": {"its H to an inhibitor's H": 2.25}, "height_of_its_Si_above_the_undisturbed_layer's_highest_heavy_atom_Å": 5.0, "bader_charge_of_the_bound_molecule_e": 0.0, "binding_energy_eV": {"r²SCAN+rVV10": -0.47, "rev-vdW-DF2": -0.41, "optB88-vdW": -0.66, "spread": "0.25 eV (53%)"}, "vibrations": "estimated", "desorption": {"log10_rate_constant_per_second": {"r²SCAN+rVV10": ["at once", "at once", "at once"], "rev-vdW-DF2": ["at once", "at once", "at once"], "optB88-vdW": [12.3, "at once", "at once"]}}}}, "Si₃N₄": "It wasn't calculated, since this layer isn't shown to stay at any of these temperatures, by any of the methods."}, "precursor_on_a_layer_with_one_molecule_missing": {"W(110)": {"note": "These take the layer as given, though r²SCAN+rVV10 doesn't show it to stay at 150 or 250 or 350 °C.", "cell": "1.48 nm², with 196 atoms in the slab and its layer, 2×2 k-points and a cutoff of 510 eV", "whole_molecule": {"held_by": "no bond or hydrogen bond, going by distances", "shortest_distances_Å": {"its H to an inhibitor's H": 2.26}, "height_of_its_Si_above_the_undisturbed_layer's_highest_heavy_atom_Å": 1.7, "bader_charge_of_the_bound_molecule_e": 0.01, "binding_energy_eV": {"r²SCAN+rVV10": -0.6, "rev-vdW-DF2": -0.55, "optB88-vdW": -0.86, "spread": "0.31 eV (52%)"}, "vibrations": "estimated", "desorption": {"log10_rate_constant_per_second": {"r²SCAN+rVV10": ["at once", "at once", "at once"], "rev-vdW-DF2": ["at once", "at once", "at once"], "optB88-vdW": [10.0, 11.7, 12.9]}}}, "notes_on_the_results": {"doubts": ["The search met a form of the layer that lies 0.20 eV below the one that it was given, and its energies count from that."]}}, "Si₃N₄": "It wasn't calculated, since this layer isn't shown to stay at any of these temperatures, by any of the methods."}, "comparison": {"about": "These are calculated steps on ideal slabs, and no forecast of whether or where a film grows, even where the methods agree. A rule that we built on such steps called 22 of 50 published cases of selective deposition rightly (44%), where always saying “no selectivity” gets 25. What follows comes from the same states as the rates above. The precursor's uptake is how often an empty site gains it for at least a second. Where the bound molecule stays that long, every collision is assumed to count, less any that a calculated saddle before that state turns back. Otherwise it's the collisions times the chance of its likeliest reaction that leaves its central atom there. It has a range where a product can fall back or carry that atom off, or where the whole molecule, if it ignored its neighbours, would fill most sites but leaves within a second, as the further step that uses that state up takes a second or no time. Where r²SCAN+rVV10 has a by-product leave within that second, its calculated exit is the further step, and gives no range. By our own criterion the inhibitor stays where a lone molecule takes the layer's form within 100 s at 100 Pa, and then can't return to the gas within a second. A form that loses an H to a metal, or an acidic one to a bare metallic nitride's N or a metal's adsorbed O (whose hop to the metal is assumed), stays instead unless it's over 0.2 eV uphill in free energy, with that H adsorbed or gone as H₂ at 0.1 Pa, and always where we lack the H's energy. The layer is then taken to be complete, unless heat removes one of its molecules, or takes one over the top of a scission on a metal (other than a β hydrogen's), within a second, which may only thin it, and the precursor then has no rate. Nor has it where a form that wouldn't last crosses such a top, or loses one of two fragments other than H, sooner than it returns to the gas. Otherwise, where no form stays the surface is taken to be clean, though a few molecules may still break there, and where only another form does, whose layer wasn't calculated, the precursor has no rate. A layer is full by our own cut-off on what a further molecule gains, and a missing molecule's site is as it was before the inhibitor came. Further bonds, cross-links and reactions of a molecule's leftover ligands are left out, and only a few sorts of loss were searched. A form that has given off a by-product is assumed not to return, though on a hydroxylated oxide it might, by taking a neighbouring OH's proton.", "the_inhibitor's_fate": {"W(110)": {"r²SCAN+rVV10": ["thins or decomposes", "thins or decomposes", "thins or decomposes"], "rev-vdW-DF2": ["thins or decomposes", "thins or decomposes", "thins or decomposes"], "optB88-vdW": ["thins or decomposes", "thins or decomposes", "thins or decomposes"]}, "Si₃N₄": {"r²SCAN+rVV10": ["reacts too slowly to stay", "reacts too slowly to stay", "reacts too slowly to stay"], "rev-vdW-DF2": ["reacts too slowly to stay", "reacts too slowly to stay", "reacts too slowly to stay"], "optB88-vdW": ["reacts too slowly to stay", "reacts too slowly to stay", "reacts too slowly to stay"], "HSE06-D3(BJ)": ["reacts too slowly to stay", "reacts too slowly to stay", "reacts too slowly to stay"], "ωB97M-V": ["reacts too slowly to stay", "reacts too slowly to stay", "reacts too slowly to stay"]}}, "log10_of_the_precursor's_uptake_on_W(110)_over_that_on_Si₃N₄": {"without the inhibitor": {"r²SCAN+rVV10": [13.0, 11.9, 11.2], "rev-vdW-DF2": [13.5, 12.4, 11.6], "optB88-vdW": [11.4, 10.7, 10.1], "spread": [2.1, 1.7, 1.5]}}, "at_250_C": {"without the inhibitor": "By r²SCAN+rVV10, on W(110) the precursor binds by 4.1 eV and stays, and is assumed to be taken up at every collision, which is an upper limit, as any barrier on its way in is left out. On Si₃N₄ the precursor is taken up by reacting (N–H* + SiH₂(NEt₂)₂ → N–SiH₂(NEt₂)* + HNEt₂), at about 10^-8 s⁻¹. Its calculated uptake is at least tenfold faster on W(110) by all 3 methods."}}, "run_times": {"about": "Measured hours of all the calculations that this pair draws on, most of which other records share. A card is a GPU.", "programs": ["dft", "dft", "PET-MAD-S 1.6.0", "dft-python", "simple-dftd3 1.7"], "r²SCAN+rVV10": {"core_hours": 1910.08}, "rev-vdW-DF2": {"core_hours": 248.7}, "optB88-vdW": {"core_hours": 242.18}, "HSE06-D3(BJ)": {"core_hours": 71.87, "card_hours": 0.07}, "ωB97M-V": {"core_hours": 123.47, "card_hours": 0.14}, "searches, and other runs": {"core_hours": 886.45, "card_hours": 0.26}}}